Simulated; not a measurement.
{"material": "amorphous SiO₂/largely crystalline HfO₂ with an oxide layer of 75% Sr and 25% Nd", "family": "dipole layers between amorphous silica and largely crystalline hafnia", "design": {"dopant": "Nd", "codopant": "Sr", "share": 75}, "added_cations_1e14_per_cm2": {"Nd": 1.81, "Sr": 5.44}, "method": "Learned potentials made this structure. NEP89 quenched the two films, and PET-MAD relaxed them, and then, with every mass set to 25 u, melted the middle of the stack at 5000 K, held it at 3200 K for 4.5 ps, cooled it to 1400 K in 9 ps and then to 100 K, and relaxed it. r²SCAN in our DFT code at 500 eV (PAW, Γ point, dipole correction) then relaxed it for up to 12 steps, towards 0.12 eV/Å. Atoms tagged 0 stayed where the potentials put them, and those tagged 2 moved as one body. The undoped stacks' and crystalline oxides' values were calculated beforehand in our DFT code, with the same PAW files. A threshold shift is the vacuum step of a blank, which is the same stack with a layer of HfO₂, less this stack's. The learned potential is poor for open 4f shells, so it melted La in place of Nd, and only the DFT relaxation tells the two apart. There Nd is trivalent, with its 4f electrons held in the core, so their levels are left out of the gap.", "check_against_measurements": {"summary": "This method missed its check against measured shifts twice. At first, against the stack with no layer, only three of La, Al, Y, Mg and Sc had the right sign, where four were asked. The blank was brought in after that, and Ti, Ta, Sr and three lanthanides were tried, the last with Y standing in for them in the melt. Differences between layers were then 0.32 V off (root mean square), where 0.25 was allowed and predicting no change gives 0.44. Against the blank, ten of the 11 shifts were too negative, and two of the three measured as positive weren't reproduced. The most negative shift was about twice the largest reported for it, and for the four new elements with negative measured shifts, differences were no better than predicting none. So the check supports a large change's direction, and not its size. Most measured doses are unknown, and two values are inferred from abstracts. The other elements, and the gap, thickness and energy, are unchecked.", "properties": {"threshold shift": {"bar": "missed, with differences between layers 0.32 V off, where 0.25 was allowed and predicting no change gives 0.44, and two of three measured positive shifts not reproduced", "least_change_taken_as_resolved": "0.75 V"}}}, "limits": "There is no silicon channel, gate metal or fixed charge, and the layer was put at the interface by hand. The potentials have no explicit long-range electrostatics. PET-MAD's energies favour large dipoles more than r²SCAN's do, so it probably exaggerates differences between layers. The slab's free faces can set its gap. The melt's height is fixed by an assumed volume for each oxide, which the added thickness mostly repeats.", "caution": "Some of these results are doubtful; see the notes after them.", "zero_of_the_shifts": "The blank only adds HfO₂ to HfO₂, which should shift nothing, yet its vacuum step lies 0.26 ± 0.05 V from that of the stack with no layer, for an unknown cause. So the zero of these shifts is unsure by about that much, and those from the blank were mostly more negative than the measured ones.", "cells": 128, "threshold_shift_V": {"mean": -0.955, "standard_error": 0.083}, "added_thickness_angstrom": {"mean": 2.565, "standard_error": 0.025}, "slab_gap_r2SCAN_plus_HSE06_opening_eV": {"mean": 4.764, "standard_error": 0.039}, "energy_per_cation_from_crystalline_oxide_eV": {"mean": -0.937, "standard_error": 0.032}, "single_cells_shifts_V": [-0.14, -0.55, 0.06, -0.12, -2.4, 0.88, -0.73, -1.59, -1.49, -1.0, 0.23, 0.19, -0.83, -0.88, -0.22, -1.57, -2.36, -2.04, -0.38, -1.35, -1.38, 0.17, -0.02, 0.03, -0.98, -0.45, -0.96, -1.68, -0.6, -0.58, -0.4, -2.3, -2.61, -0.56, -1.05, -1.59, -2.98, -1.02, 0.17, -1.11, -1.47, -0.6, -0.99, -0.17, 0.25, -0.31, -1.16, -1.13, -0.91, -0.21, -0.02, -2.02, -1.35, -1.22, 1.02, -1.1, -1.27, -1.3, -1.24, 0.09, -1.28, -1.28, -1.33, -2.66, 0.55, -0.65, -0.31, -2.49, -1.08, -1.97, 0.13, -0.49, 0.43, 0.55, -0.61, -1.34, -1.42, -1.13, -2.44, -2.21, -1.11, -0.63, -0.06, -2.29, -1.14, -1.19, -0.19, -0.42, -2.1, -0.86, -0.23, -1.46, -0.34, 0.65, -1.35, 0.05, -1.25, 0.05, -2.37, -2.52, -0.63, -2.6, 1.92, -2.55, -1.37, -0.71, -1.85, -1.42, -0.08, -2.09, -0.52, -1.99, -1.88, -0.73, -0.1, -0.16, -0.07, -1.52, -0.64, -0.33, 0.65, -1.68, -0.85, -2.08, -2.62, -2.99, -1.69, -0.58], "report": "Means over 128 cells, each ± its standard error. Learned potentials melted, quenched and relaxed them, and r²SCAN relaxed their middles further.\nThreshold shift from the blank: −0.96 ± 0.08 V. Single cells scatter by 0.94 V, with quartiles of −1.50, −0.99 and −0.22 V.\nThat is a dipole of −0.35 ± 0.03 D for each added cation, counted positive where the hafnia's side is positive.\nFrom the stack with no layer, the shift would be −0.69 ± 0.09 V. The check against measurements didn't settle which zero is better.\nFormal ionic charges on the same atoms, with no electronic screening, would give −0.84 ± 0.30 V from the blank.\nIn 4 of the cells, HSE06 at fixed atoms moves the shift by +0.04 ± 0.02 V. That isn't included.\nNo measured shift was compared for Nd.\nMeasured with Sr alone, in other stacks: the most negative of five caps of unknown dose (Kirsch et al., Applied Physics Letters, 2008), whose shifts were 0.25 to 0.6 V in size (Sivasubramani et al., VLSI Symposium 2007).\nNd: effective coordination number 5.3, with Nd–O bonds of 2.38 Å. Of its oxygens, 46% also bind Si and 58% Hf. Its depths have a standard deviation of 2.0 Å.\nSr: effective coordination number 5.2, with Sr–O bonds of 2.52 Å. Of its oxygens, 57% also bind Si and 51% Hf. Its depths have a standard deviation of 2.2 Å.\nAgainst the stack with no layer, Si–O–Si bridges change by −2.2 ± 0.2 a cell, and oxygens on just one Si by +4.6 ± 0.4. Against the blank, whose HfO₂ itself opens about two bridges, they change by −0.2 ± 0.2 and +0.5 ± 0.4.\nThickness added to the stack with no layer: +2.57 ± 0.02 Å. The melt was held 2.65 Å taller, by an assumed 36.5 Å³ for each added cation with its oxygen, so this thickness mostly repeats an input.\nGap of the whole slab: 4.76 ± 0.04 eV, against 5.09 in the blank. It is r²SCAN's mean of 3.75 eV, plus the 1.02 eV that HSE06 adds in 4 of the cells.\nIn r²SCAN the highest filled state lies 94% on O, with 22% in the two unmelted outer layers. In r²SCAN the lowest empty state lies 53% on O, 28% on Hf, 10% on Si, 5% on Sr, with 56% in the two unmelted outer layers. A state's shares are as our DFT code divides it among the atoms, and another division would give other shares.\nEnergy to take in a cation from Nd₂O₃ (space group 206, relaxed in r²SCAN in VASP) and SrO (space group 225, relaxed in r²SCAN in VASP): −0.94 ± 0.03 eV. It includes what the fast quench leaves in the glass.\nThe learned potential is poor for open 4f shells, so it melted La in place of Nd, and only the DFT relaxation tells the two apart. There Nd is trivalent, with its 4f electrons held in the core, so their levels are left out of the gap.\nr²SCAN's root mean square force on the melted atoms was 0.27 eV/Å before it relaxed them. The largest force left in a cell has a median of 0.10 eV/Å, and is at most 2.09.", "notes_on_the_results": {"known_limit": "Where our DFT code holds a lanthanide's 4f shell in the core, it uses pslibrary's PAW files with an added f projector. That projector was set by agreement with VASP, so a repeat in VASP isn't wholly independent. "}, "run_times": ["melt and quench of 2 cells with the learned potential PET-MAD, 64 runs (161 atoms): 1,930 to 5,712 s each on 4 vCPUs (AMD EPYC, Intel Xeon).", "r²SCAN relaxation in our DFT code, 128 runs (161 atoms): 146 to 1,354 s each on 16 vCPUs (AMD EPYC, Intel Xeon).", "HSE06 single point in our DFT code, 4 runs (161 atoms): 535 to 1,103 s each on 16 vCPUs (AMD EPYC, Intel Xeon)."]}